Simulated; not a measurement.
{"formula": "PaU2O6", "space_group": "Immm", "property": "band gap", "method": {"name": "HSE06, without phonons or spin–orbit coupling", "program": "dft", "known_error": "In our tests HSE06 left no gap in two magnets that are measured to have one of about 1 eV or more."}, "notes": ["The calculation keeps the crystal's symmetry, so it could miss a gap that needs orbitals or charges to order, or atoms to pair.", "The remaining notes are on the crystal's structure and ground state.", "Few compounds of Pa have been made, so a missing competing phase is likelier than usual.", "The ground state's moments on uranium are the spins alone, without the orbital moments that spin–orbit coupling brings. The real moments on uranium, and their order, may be quite different, or they may vanish.", "r²SCAN+U can choose the wrong magnetic order, or give one to a crystal that really has none."], "caution": "Some of these results are doubtful; see the notes after them.", "structure": {"cell": {"a": 3.83, "b": 5.512, "c": 11.701}, "sites": [["Pa", "2a", 0, 0, 0], ["U", "4i", 0, 0, 0.3342], ["O", "4h", 0, 0.2647, 0.5], ["O", "8l", 0, 0.245, 0.1603]], "relaxed_in": "r²SCAN+U (U = 1 eV on uranium)", "starting_structure": "a guess, made by putting other elements into another crystal's structure, and relaxing or resizing it with learned potentials"}, "values": {"band_gap_eV": 0.0, "sizes_of_the_largest_moments_within_atomic_spheres_μB": {"U": 2.01, "Pa": 0.37}}, "ground_state": {"method": "r²SCAN+U", "program": "dft", "energy_above_hull_meV_per_atom": 2, "band_gap_eV": 0.0, "band_gap_with_spin_orbit_eV": 0.0, "magnetic_order": "antiferromagnetic"}, "notes_on_the_results": {"notes": ["HSE06's state is the lower of two that were found with the d or f orbitals filled differently, by 1 meV per atom.", "HSE06's run for the gap ends with other moments than the ground state's: the moment on one Pa goes from 0.00 to 0.37 μB.", "The remaining notes are on the crystal's structure and ground state.", "r²SCAN puts the filled 5f levels of protactinium too high and the empty ones too low, which can close a gap. Such salts are usually insulators, so the real crystal may well have a gap.", "Spin–orbit coupling takes the ground state's density of states at the Fermi level from 0.26 to 0.45 per eV per atom."]}, "run_times": {"this_property": ["HSE06 single point with band energies, 4 runs (9 atoms, 135 k-points, bands at 10 k-points, spin-polarised): 5.2 to 21 min each on 16 vCPUs (Intel Xeon), summing to 59 min.", "PBEsol+U single point, 3 runs (9 atoms, 32 k-points, spin-polarised): 34 to 63 s each on 4 vCPUs (Intel Xeon), summing to 2.3 min.", "PBEsol+U search for the lowest filling of the orbitals (9 atoms, 32 k-points, spin-polarised, light settings): 2.4 min on 4 vCPUs (Intel Xeon).", "Together these used 16 vCPU-hours."]}}